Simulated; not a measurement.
{"formula": "Ba2CaPd4Ge3", "space_group": "P-4m2", "property": "orbital make-up of the electronic states", "method": {"name": "r²SCAN, with Löwdin's projections of the states", "program": "our DFT code", "known_error": "In our tests on 61 crystals, our DFT code and VASP agreed within 0.05 eV on a centre and 1 point on a share nine times in ten, but another choice of orbitals often changes a share by 10 to 60% of itself, and typically moves a centre by 0.1 eV, or by 0.3 for an early metal's d and 0.7 for a metal's p."}, "notes": ["Our DFT code projects the states on free atoms' orbitals, made orthogonal by Löwdin's method, and our own script averages over energy, so counts and shares are approximate.", "A shell's centre is the mean energy of the middle 80% of its filled states, over all its element's atoms, and its marks are the means around their 10% and 90% points. Its count includes its share of the bonds, so a formally empty shell has one too.", "Energies are from the Fermi level, and states are counted down to −12 eV, or −17 for Ba 5p, Ge 4s and Ge 4p. A shell may have gaps between its marks, so its centre is a mean and needn't be a level. Weight in a distant band can pull a mark far out, and the centre too.", "Densities of states are of both spins, and are converged to about 5%, except beside narrow peaks and in dips. Those at the Fermi level are averaged over about 0.1 eV, so beside a steep edge they take in its tail.", "The rest of the states lies in shells that aren't named, such as most elements' outer s, or in no orbital, as between the atoms. Most metals' empty p shells aren't projected on, so their neighbours' counts and shares take in part of that weight.", "The empty d shells of Ba and Ca are projected on for the shares, and not for the counts.", "The d shells of Ba and Ca are wide enough to take in part of the neighbours' states, so their weight at the Fermi level can be too high.", "These states are calculated without spin–orbit coupling, which would split Ba 5p."], "structure": {"cell": {"a": 4.493, "c": 11.007}, "sites": [["Ba", "2g", 0, 0.5, 0.2627], ["Ca", "1a", 0, 0, 0], ["Pd", "1c", 0.5, 0.5, 0.5], ["Pd", "1d", 0, 0, 0.5], ["Pd", "2g", 0, 0.5, 0.8468], ["Ge", "1b", 0.5, 0.5, 0], ["Ge", "2g", 0, 0.5, 0.6118]], "relaxed_in": "r²SCAN", "starting_structure": "a calculated one from the Alexandria database"}, "values": {"filled_shells": {"Ba 5p": {"electrons_per_atom": 6.0, "centre_eV": -13.51, "lower_mark_eV": -13.7, "upper_mark_eV": -12.6}, "Pd 4d": {"electrons_per_atom": 9.4, "centre_eV": -3.19, "lower_mark_eV": -4.3, "upper_mark_eV": -2.1}, "Ge 4s": {"electrons_per_atom": 1.6, "centre_eV": -8.47, "lower_mark_eV": -9.4, "upper_mark_eV": -3.5}, "Ge 4p": {"electrons_per_atom": 3.2, "centre_eV": -2.52, "lower_mark_eV": -4.6, "upper_mark_eV": -0.3}}, "states_at_the_fermi_level_per_eV_per_atom": 0.53, "mean_states_per_eV_per_atom_in_ranges_from_the_fermi_level": {"−1.5 to 0 eV": 0.47, "−0.3 to 0 eV": 0.66, "0 to 0.3 eV": 0.48, "0 to 1.5 eV": 0.44}, "shares_at_the_fermi_level_percent": {"Ge 4p": 40, "Ba 5d": 21, "Pd 4d": 21, "Ca 3d": 5, "Ge 4s": 2, "the rest": 10}, "states_at_the_fermi_level_per_eV_per_atom_of_its_element": {"Ba 5d": 0.57, "Ca 3d": 0.29, "Pd 4d": 0.28, "Ge 4s": 0.042, "Ge 4p": 0.71}}, "ground_state": {"method": "r²SCAN", "program": "our DFT code", "energy_above_hull_meV_per_atom": 108, "magnetic_order": "none"}, "notes_on_the_results": {"notes": ["Within 1.5 eV of the Fermi level the density of states, per eV and atom and averaged over about 0.1 eV, is highest (0.70) at −0.20 eV. Within 1.5 eV of the Fermi level it is lowest (0.27) at −1.35 eV."]}, "run_times": {"this_property": ["Our DFT code, r²SCAN single point with density of states, 2 runs (10 atoms, 256 k-points, 1,350-point k-mesh for the density of states): 36 to 43 s each on 16 vCPUs.", "Of these, the runs added for the analysis of the shells (methods run: r²SCAN) used 11 vCPU-minutes.", "Of these, the runs added for the analysis of the Fermi level (methods run: r²SCAN) used 9.6 vCPU-minutes.", "A calculation may also rest on runs that weren't added for it."]}}